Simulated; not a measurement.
{"formula": "Rb2AuAs", "space_group": "Cmcm", "property": "refractive index and optical absorption", "method": {"name": "r²SCAN+rVV10 by independent particles, moved to HSE06's gap, without excitons, local fields, phonons or spin–orbit coupling", "program": "dft", "known_error": "In our tests on 54 crystals with direct gaps over 1.2 eV, it missed the refractive index measured below the gap by 3% on average, while Abbe numbers were about a quarter too high, and absorption near the edge was often only half the measured."}, "notes": ["If p, d or f levels of Au form a band edge, spin–orbit coupling mixes them, which can brighten a weak or forbidden transition, though not one that parity forbids, and can shrink the spread between polarisations.", "The onsets share the error of HSE06's gap. In our tests on 150 semiconductors to which it gave 1 to 4 eV, HSE06 missed the measured gap by 0.3 eV on average, and was up to about 1 eV too narrow in ionic ones.", "The remaining notes are on the crystal's structure and ground state.", "The gap in r²SCAN+rVV10 is typically 20 to 30% too narrow, by our tests."], "caution": "Some of these results are doubtful; see the notes after them.", "values": {"refractive_index_at_long_wavelengths": 2.6, "electronic_permittivity": 6.73, "refractive_index_at_589_nm": 3.22, "refractive_index_at_589_nm_by_polarisation": {"along a": 2.7, "along b": 3.49, "along c": 3.41}, "birefringence_at_long_wavelengths": 0.51, "birefringence_at_589_nm": 0.79, "abbe_number": null, "onset_of_direct_absorption_at_1_per_μm_eV": 2.07, "onset_above_band_gap_eV": 0.51, "onset_of_direct_absorption_at_10_per_μm_eV": 2.39, "direct_absorption_at_589_nm_per_μm": 1.8, "efficiency_of_an_ideal_solar_cell_0.5_μm_thick_by_direct_absorption_percent": 19.9}, "structure": {"cell": {"a": 10.345, "b": 7.727, "c": 6.365}, "sites": [["Rb", "8g", 0.1708, 0.348, 0.25], ["Au", "4a", 0, 0, 0], ["As", "4c", 0, 0.7504, 0.25]], "relaxed_in": "r²SCAN+rVV10", "starting_structure": "a calculated one, made by putting other elements into a structure from the Materials Project or the Crystallography Open Database and relaxing it with the learned potential PET-OMat"}, "ground_state": {"method": "r²SCAN+rVV10", "program": "dft", "energy_above_hull_meV_per_atom": 0, "magnetic_order": "none"}, "notes_on_the_results": {"notes": ["Every transition is moved up by 0.35 eV, which makes the least direct gap 1.55 eV, as in HSE06. That is also its band gap.", "The transition across r²SCAN+rVV10's least direct gap, at Γ, is weak: its Kane energy 2|p|²/m is 0.34 eV, as a mean over polarisations (1.0 along a, 0.00 along b and 0.00 along c). The first transition at that point whose mean Kane energy is 1 eV or more lies 0.94 eV higher.", "Direct absorption that is under 1 per μm, but can still matter in a thick piece, begins at the least direct gap of 1.55 eV.", "Some polarisation reaches 1 per μm at 1.60 eV, and at 2.39 eV all of them do, a spread of 0.79 eV. By axis, it is first reached at 1.60 eV along a, 2.07 eV along b and 2.39 eV along c. In between, the strongest absorption falls back to 1.2 per μm, at 2.01 eV.", "Up to 9 eV, the mean ε₂, smoothed by 0.1 eV, has a peak of 12 at 3.4 eV.", "Light of 589 nm lies above the direct gap, so the index there is the real part of a complex one, which we haven't tested and which can change fast with the wavelength. The mean index rises by 0.3982 from 656 to 486 nm, for an Abbe number of 5.6, which doesn't count, since the crystal absorbs at or near those wavelengths.", "Sunlight (AM1.5G) offers 27.2 mA/cm² above the band gap of 1.55 eV, of which a film 500 nm thick on a mirror, with no reflection at its front, absorbs 17.4. With only the radiative loss of a perfect absorber with that gap, a film's efficiency would be 19.9%.", "Spin–orbit coupling, which is left out, narrows the least direct gap by 0.07 eV, and may move the onsets by as much."]}, "run_times": {"this_property": ["HSE06 single point with band energies (8 atoms, 105 k-points, bands at 4 k-points): 28 s on 16 vCPUs (Intel Xeon).", "r²SCAN+rVV10 single point with independent-particle optics (8 atoms, 72 k-points, 36-point k-mesh for the optics, 97 bands, k·p interpolation between the k-points): 62 s on 4 vCPUs (Intel Xeon).", "r²SCAN+rVV10 single point with independent-particle optics (8 atoms, 72 k-points, 1 k-point for the optics, 14 empty bands): 28 s on 4 vCPUs (Intel Xeon).", "Together these used 13 vCPU-minutes."]}}